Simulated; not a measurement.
{"formula": "MgHf3Ru2", "space_group": "P4/mmm", "property": "Mössbauer parameters", "of": {"nucleus": "99Ru"}, "method": {"name": "r²SCAN", "program": "dft", "known_error": "In our tests its isomer shifts missed 11 measured ones by 0.06 mm/s on average, of a range of 1.9."}, "notes": ["The parameters are for atoms at rest. Velocities are for the γ ray of 89.4 keV. The coupling is eQVzz, for the excited level's tabulated quadrupole moment Q of +231 mb (Stone, IAEA, INDC(NDS)-0833, 2021).", "The isomer shift is against Ru metal, from the density at the nucleus by a straight line that is fitted to the measured shifts of 11 sites. Four of those are complex ions, which we calculated in salts of our own choice. We haven't compared this nucleus's calculated couplings with measured ones.", "Spin–orbit coupling is left out, which can move the gradients at and beside Hf. In our tests it moved some heavy elements' by next to nothing, and Bi's in Bi₂Se₃ by over half."], "structure": {"cell": {"a": 3.261, "c": 10.223}, "sites": [["Mg", "1a", 0, 0, 0], ["Hf", "1d", 0.5, 0.5, 0.5], ["Hf", "2h", 0.5, 0.5, 0.1875], ["Ru", "2g", 0, 0, 0.3406]], "relaxed_in": "r²SCAN", "starting_structure": "a calculated one from the Alexandria database"}, "values": {"sites": {"Ru": {"isomer_shift_mm_per_s": -0.06, "quadrupole_coupling_mm_per_s": -0.22, "Vzz_1e21_V_per_m2": -2.78, "asymmetry": 0, "Vzz_axis": "along c"}}}, "ground_state": {"method": "r²SCAN", "program": "dft", "energy_above_hull_meV_per_atom": 98, "magnetic_order": "none"}, "notes_on_the_results": {"notes": ["By Löwdin's projections, Ru's d orbitals hold 7.41 electrons, and dxy + dx²−y² − (dxz + dyz)/2 − dz² is −0.03, with z along the axis of Vzz. These counts move charge from anions to cations, so they compare only between sites with like neighbours, and to about 0.03 electron. A positive imbalance makes Vzz more positive, but uneven p orbitals, which aren't counted, often outweigh it."]}, "run_times": {"this_property": ["r²SCAN single point with electric field gradients (6 atoms, 3,610 k-points): 18 s on 16 vCPUs (Intel Xeon).", "r²SCAN single point with electric field gradients (6 atoms, 1,800 k-points): 29 s on 4 vCPUs (Intel Xeon).", "r²SCAN single point (6 atoms, 864 k-points): 32 s on 4 vCPUs (Intel Xeon).", "Together these used 8.9 vCPU-minutes."]}}